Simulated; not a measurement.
{"formula": "Mg2ScNbO6", "space_group": "R3", "property": "band gap under pressure", "method": {"name": "r²SCAN, from cells of slightly less and more volume with the shape and atoms relaxed, at 0 K", "program": "dft", "known_error": "In our tests of r²SCAN on nine mostly stiff crystals without moments, the gap's dE/d ln V was on average 1.0 eV from the measured one and its dE/dP 7 meV per GPa, though a soft crystal's error per GPa can be many times that."}, "notes": ["The remaining notes are on the crystal's structure and ground state.", "In a wide-gap oxide of Ti, V, Nb, Ta, Mo or W, the gap in r²SCAN is typically 0 to 15% below the measured edge of absorption, by our tests."], "values": {"gap_slope_with_pressure_meV_per_GPa": 10.6, "gap_slope_with_log_volume_eV": -1.77, "least_direct_gap_slope_with_log_volume_eV": -1.5, "hydrostatic_bulk_modulus_GPa": 168}, "structure": {"cell": {"a": 5.201, "c": 14.048}, "sites": [["Mg", "3a", 0, 0, 0], ["Mg", "3a", 0, 0, 0.4969], ["Sc", "3a", 0, 0, 0.7118], ["Nb", "3a", 0, 0, 0.2074], ["O", "9b", 0.0324, 0.3447, 0.2696], ["O", "9b", 0.0401, 0.6702, 0.7735]], "relaxed_in": "r²SCAN", "starting_structure": "a calculated one from the Alexandria database"}, "ground_state": {"method": "r²SCAN", "program": "dft", "energy_above_hull_meV_per_atom": 21, "band_gap_eV": 4.28, "magnetic_order": "none"}, "notes_on_the_results": {"notes": ["With 2% less and more volume (steps of 0.02 in ln V), and the shape and atoms relaxed, the pressure changes by +3.50 and −3.22 GPa, which is a bulk modulus of 168 GPa. Each 1% of volume changes a by 0.30% and c by 0.40%.", "The r²SCAN gap changes by +37 meV when squeezed and by −34 meV when stretched, so dE/d ln V is −1.77 eV and dE/dP is 10.6 meV per GPa.", "The least direct gap changes by +30 meV when squeezed and by −30 meV when stretched, so its dE/d ln V is −1.50 eV and its dE/dP is 8.9 meV per GPa."]}, "run_times": {"this_property": ["r²SCAN relaxation in a fixed cell, 5 runs (10 atoms, 7×7×7 k-mesh): from 5 s (2 steps) to 14 s (6 steps) on 16 vCPUs (AMD EPYC), summing to 55 s.", "r²SCAN single point with band energies, 3 runs (10 atoms, 98 k-points): from 8 s (bands at 55 k-points) to 9 s (bands at 45 k-points) on 4 vCPUs (AMD EPYC), summing to 25 s.", "Together these used 16 vCPU-minutes."]}}